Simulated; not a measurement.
{"formula": "Sr2Pd4Ge3Sb", "space_group": "P-4m2", "property": "orbital make-up of the electronic states", "method": {"name": "r²SCAN, with Löwdin's projections of the states", "program": "our DFT code", "known_error": "In our tests on 61 crystals, our DFT code and VASP agreed within 0.05 eV on a centre and 1 point on a share nine times in ten, but another choice of orbitals often changes a share by 10 to 60% of itself, and typically moves a centre by 0.1 eV, or by 0.3 for an early metal's d and 0.7 for a metal's p."}, "notes": ["Our DFT code projects the states on free atoms' orbitals, made orthogonal by Löwdin's method, and our own script averages over energy, so counts and shares are approximate.", "A shell's centre is the mean energy of the middle 80% of its filled states, over all its element's atoms, and its marks are the means around their 10% and 90% points. Its count includes its share of the bonds, so a formally empty shell has one too.", "Energies are from the Fermi level, and states are counted down to −12 eV, or −17 for Ge 4s, Ge 4p, Sb 5s and Sb 5p. A shell may have gaps between its marks, so its centre is a mean and needn't be a level. Weight in a distant band can pull a mark far out, and the centre too.", "Densities of states are of both spins, and are converged to about 5%, except beside narrow peaks and in dips. Those at the Fermi level are averaged over about 0.1 eV, so beside a steep edge they take in its tail.", "The rest of the states lies in shells that aren't named, such as most elements' outer s, or in no orbital, as between the atoms. Most metals' empty p shells aren't projected on, so their neighbours' counts and shares take in part of that weight.", "The empty d shell of Sr is projected on for the shares, and not for the counts.", "The d shell of Sr is wide enough to take in part of the neighbours' states, so its weight at the Fermi level can be too high.", "These states are calculated without spin–orbit coupling, which would split Sb 5p."], "values": {"filled_shells": {"Pd 4d": {"electrons_per_atom": 9.3, "centre_eV": -3.47, "lower_mark_eV": -4.9, "upper_mark_eV": -1.9}, "Ge 4s": {"electrons_per_atom": 1.6, "centre_eV": -8.62, "lower_mark_eV": -10.0, "upper_mark_eV": -2.4}, "Ge 4p": {"electrons_per_atom": 3.0, "centre_eV": -3.04, "lower_mark_eV": -5.2, "upper_mark_eV": -0.5}, "Sb 5s": {"electrons_per_atom": 1.6, "centre_eV": -9.75, "lower_mark_eV": -11.4, "upper_mark_eV": -3.2}, "Sb 5p": {"electrons_per_atom": 3.6, "centre_eV": -3.46, "lower_mark_eV": -6.5, "upper_mark_eV": -0.6}}, "states_at_the_fermi_level_per_eV_per_atom": 0.45, "mean_states_per_eV_per_atom_in_ranges_from_the_fermi_level": {"−1.5 to 0 eV": 0.49, "−0.3 to 0 eV": 0.45, "0 to 0.3 eV": 0.44, "0 to 1.5 eV": 0.38}, "shares_at_the_fermi_level_percent": {"Ge 4p": 37, "Pd 4d": 25, "Sr 4d": 17, "Sb 5p": 9, "Ge 4s": 4, "Sb 5s": 1, "the rest": 7}, "states_at_the_fermi_level_per_eV_per_atom_of_its_element": {"Sr 4d": 0.37, "Pd 4d": 0.28, "Ge 4s": 0.063, "Ge 4p": 0.56, "Sb 5s": 0.043, "Sb 5p": 0.39}}, "structure": {"cell": {"a": 4.484, "c": 10.304}, "sites": [["Sr", "2g", 0, 0.5, 0.2448], ["Pd", "1a", 0, 0, 0], ["Pd", "1b", 0.5, 0.5, 0], ["Pd", "2g", 0, 0.5, 0.6399], ["Ge", "1c", 0.5, 0.5, 0.5], ["Ge", "2g", 0, 0.5, 0.8842], ["Sb", "1d", 0, 0, 0.5]], "relaxed_in": "r²SCAN", "starting_structure": "a calculated one from the Alexandria database"}, "ground_state": {"method": "r²SCAN", "program": "our DFT code", "energy_above_hull_meV_per_atom": 32, "magnetic_order": "none"}, "notes_on_the_results": {"notes": ["Within 1.5 eV of the Fermi level the density of states, per eV and atom and averaged over about 0.1 eV, is highest (0.63) at −0.90 eV. Within 1.5 eV of the Fermi level it is lowest (0.27) at +1.35 eV."]}, "run_times": {"this_property": ["Our DFT code, r²SCAN single point with density of states, 2 runs (10 atoms, 256 k-points, 1,575-point k-mesh for the density of states): 41 to 42 s each on 16 vCPUs (AMD EPYC).", "Of these, the runs added for the analysis of the shells (methods run: r²SCAN) used 11 vCPU-minutes.", "Of these, the runs added for the analysis of the Fermi level (methods run: r²SCAN) used 11 vCPU-minutes.", "A calculation may also rest on runs that weren't added for it."]}}